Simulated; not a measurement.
{"formula": "Pd9InGa2", "space_group": "P4/mmm", "property": "electric field gradients and quadrupole couplings", "method": {"name": "r²SCAN", "program": "our DFT code", "known_error": "In our tests on 74 crystals, 83 quadrupole couplings of various elements lay typically 10% from the measured ones, and within 25% four times in five, though small ones can be far off."}, "notes": ["The gradients are for atoms at rest. Vzz is the tensor's principal value of largest size. A coupling is the size of eQVzz/h, for the isotope's tabulated quadrupole moment Q (Stone, IAEA, INDC(NDS)-0833, 2021). A site's number counts its element's sites in the structure's order.", "Spin–orbit coupling is left out, which can move the gradients at and beside In. In our tests it moved some heavy elements' by next to nothing, and Bi's in Bi₂Se₃ by over half."], "caution": "Some of these results are doubtful; see the notes after them.", "values": {"sites": {"Pd1": {"Vzz_1e21_V_per_m2": -5.3, "asymmetry": 0.0, "isotope": "105Pd", "quadrupole_coupling_size_MHz": 84.6, "highest_NQR_line_MHz": 25.4}, "Pd2": {"Vzz_1e21_V_per_m2": -5.05, "asymmetry": 0.32, "isotope": "105Pd", "quadrupole_coupling_size_MHz": 80.6, "highest_NQR_line_MHz": 23.7}, "Pd3": {"Vzz_1e21_V_per_m2": -3.59, "asymmetry": 0.0, "isotope": "105Pd", "quadrupole_coupling_size_MHz": 57.2, "highest_NQR_line_MHz": 17.2}, "Pd4": {"Vzz_1e21_V_per_m2": -4.3, "asymmetry": 0.03, "isotope": "105Pd", "quadrupole_coupling_size_MHz": 68.6, "highest_NQR_line_MHz": 20.6}, "In": {"Vzz_1e21_V_per_m2": 0.89, "asymmetry": 0.0, "isotope": "115In", "quadrupole_coupling_size_MHz": 16.7, "highest_NQR_line_MHz": 2.78}, "Ga": {"Vzz_1e21_V_per_m2": -0.25, "asymmetry": 0.0, "Vzz_axis": "along c", "isotope": "69Ga", "quadrupole_coupling_size_MHz": 1.03, "highest_NQR_line_MHz": 0.513}}}, "structure": {"cell": {"a": 3.935, "c": 11.708}, "sites": [["Pd", "1a", 0, 0, 0], ["Pd", "2e", 0, 0.5, 0.5], ["Pd", "2g", 0, 0, 0.338], ["Pd", "4i", 0, 0.5, 0.1759], ["In", "1c", 0.5, 0.5, 0], ["Ga", "2h", 0.5, 0.5, 0.3373]], "relaxed_in": "r²SCAN", "starting_structure": "a calculated one from the Alexandria database"}, "ground_state": {"method": "r²SCAN", "program": "our DFT code", "energy_above_hull_meV_per_atom": 54, "magnetic_order": "none"}, "notes_on_the_results": {"notes": ["At Ga, a coarser mesh of k-points changes the gradient by 10%.", "By Löwdin's projections, Ga's p orbital along the axis of Vzz holds 0.69 electrons, and the two across it 0.69 each on average. These counts move charge from anions to cations, so they compare only between sites with like neighbours, and to about 0.03 electron. In our tests an imbalance of under 0.2 electron followed the gradient poorly.", "The gradient at Pd1, Pd2, Pd3 and Pd4 is what is left of large parts that cancel. In our repeats of gradients over 0.3 × 10²¹ V/m² that passed our other checks, our DFT code's and VASP's sizes differed by over a quarter at 3 of 36 sites of Pd and 12 of 55 of Pt.", "At Pd1, Pd2, Pd3, Pd4 and In, a coarser mesh of k-points may change the gradient by up to a quarter, or by 0.04 × 10²¹ V/m² where it is small."]}, "run_times": {"this_property": ["Our DFT code, r²SCAN single point with electric field gradients (12 atoms, 1,014 k-points): 11 s on 16 vCPUs (AMD EPYC).", "Our DFT code, r²SCAN single point with electric field gradients (12 atoms, 486 k-points): 54 s on 4 vCPUs (Intel Xeon).", "Our DFT code, r²SCAN single point (12 atoms, 486 k-points): 76 s on 4 vCPUs (Intel Xeon).", "Together these used 12 vCPU-minutes."]}}